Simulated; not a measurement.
{"formula": "W4Cr3", "space_group": "P6/mmm", "property": "orbital make-up of the electronic states", "method": {"name": "r²SCAN, with Löwdin's projections of the states", "program": "our DFT code", "known_error": "In our tests on 61 crystals, our DFT code and VASP agreed within 0.05 eV on a centre and 1 point on a share nine times in ten, but another choice of orbitals often changes a share by 10 to 60% of itself, and typically moves a centre by 0.1 eV, or by 0.3 for an early metal's d and 0.7 for a metal's p."}, "notes": ["Our DFT code projects the states on free atoms' orbitals, made orthogonal by Löwdin's method, and our own script averages over energy, so counts and shares are approximate.", "A shell's centre is the mean energy of the middle 80% of its filled states, over all its element's atoms, and its marks are the means around their 10% and 90% points. Its count includes its share of the bonds, so a formally empty shell has one too.", "Energies are from the Fermi level, and states are counted down to −17 eV. A shell may have gaps between its marks, so its centre is a mean and needn't be a level. Weight in a distant band can pull a mark far out, and the centre too.", "Densities of states are of both spins, and are converged to about 5%, except beside narrow peaks and in dips. Those at the Fermi level are averaged over about 0.1 eV, so beside a steep edge they take in its tail.", "The rest of the states lies in shells that aren't named, such as most elements' outer s, or in no orbital, as between the atoms. Most metals' empty p shells aren't projected on, so their neighbours' counts and shares take in part of that weight.", "These states are calculated without spin–orbit coupling, which would split W 5d.", "The remaining notes are on the crystal's structure and ground state.", "r²SCAN puts the magnetic metals Cr, Fe and Co too low in energy beside many of their compounds, so one that has been made can seem unstable, most of all where that element is among its competing phases."], "caution": "The crystal's structure or ground state is in some doubt; see the notes after the results.", "structure": {"cell": {"a": 4.79, "c": 4.962}, "sites": [["W", "2c", "1/3", "2/3", 0], ["W", "2e", 0, 0, 0.2482], ["Cr", "3g", 0.5, 0, 0.5]], "relaxed_in": "r²SCAN", "starting_structure": "a calculated one from the Alexandria database"}, "values": {"filled_shells": {"W 5d": {"electrons_per_atom": 4.9, "centre_eV": -2.89, "lower_mark_eV": -5.1, "upper_mark_eV": -0.9}, "Cr 3d": {"electrons_per_atom": 5.2, "centre_eV": -2.24, "lower_mark_eV": -4.4, "upper_mark_eV": -0.7}}, "states_at_the_fermi_level_per_eV_per_atom": 1.08, "mean_states_per_eV_per_atom_in_ranges_from_the_fermi_level": {"−1.5 to 0 eV": 0.86, "−0.3 to 0 eV": 0.73, "0 to 0.3 eV": 0.88, "0 to 1.5 eV": 1.0}, "shares_at_the_fermi_level_percent": {"Cr 3d": 48, "W 5d": 47, "the rest": 5}, "states_at_the_fermi_level_per_eV_per_atom_of_its_element": {"W 5d": 0.89, "Cr 3d": 1.2}}, "ground_state": {"method": "r²SCAN", "program": "our DFT code", "energy_above_hull_meV_per_atom": 214, "magnetic_order": "none"}, "notes_on_the_results": {"notes": ["Within 1.5 eV of the Fermi level the density of states, per eV and atom and averaged over about 0.1 eV, is highest (1.38) at +1.20 eV. Within 1.5 eV of the Fermi level it is lowest (0.42) at −0.35 eV.", "The remaining notes are on the crystal's structure and ground state.", "Spin–orbit coupling takes the ground state's density of states at the Fermi level from 1.08 to 0.65 per eV per atom. So large a change may come from a sharp peak, and is then unreliable."]}, "run_times": {"this_property": ["Our DFT code, r²SCAN single point with density of states (7 atoms, 567 k-points, 3,328-point k-mesh for the density of states): 28 s on 4 vCPUs (AMD EPYC)."]}}